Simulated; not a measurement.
{"material": "amorphous SiO₂/largely crystalline HfO₂ with an oxide layer of 75% Lu and 25% Ba", "family": "dipole layers between amorphous silica and largely crystalline hafnia", "design": {"dopant": "Lu", "codopant": "Ba", "share": 25}, "added_cations_1e14_per_cm2": {"Ba": 1.81, "Lu": 5.44}, "method": "Learned potentials made this structure. NEP89 quenched the two films, and PET-MAD relaxed them, and then, with every mass set to 25 u, melted the middle of the stack at 5000 K, held it at 3200 K for 4.5 ps, cooled it to 1400 K in 9 ps and then to 100 K, and relaxed it. r²SCAN at 500 eV (PAW, Γ point, dipole correction) then relaxed it for up to 12 steps, towards 0.12 eV/Å. Atoms tagged 0 stayed where the potentials put them, and those tagged 2 moved as one body. The undoped stacks' and crystalline oxides' values were calculated beforehand in the DFT code, with the same PAW files. A threshold shift is the vacuum step of a blank, which is the same stack with a layer of HfO₂, less this stack's.", "check_against_measurements": "This method missed its check: for six elements, differences between mean shifts were 0.32 V off, where 0.25 was allowed and predicting no change gives 0.44. That supports a large change's direction, and not its size. The other quantities are unchecked. No measured shift was compared for Ba. No measured shift was compared for Lu.", "limits": "There is no silicon channel, gate metal or fixed charge, and the layer was put at the interface by hand. The potentials have no explicit long-range electrostatics. PET-MAD's energies favour large dipoles more than r²SCAN's do, so it probably exaggerates differences between layers. The slab's free faces can set its gap. The melt's height is fixed by an assumed volume for each oxide, which the added thickness mostly repeats.", "note": "This is one small glass. Its step scatters from glass to glass by 0.6 to 1.2 V, depending on the layer, so only the mean of many is a prediction. A state's shares are as the DFT code divides it among the atoms, and another division would give other shares.", "zero_of_the_shifts": "The blank only adds HfO₂ to HfO₂, which should shift nothing, yet its vacuum step lies 0.26 ± 0.05 V from that of the stack with no layer, for an unknown cause. So the zero of these shifts is unsure by about that much, and those from the blank were mostly more negative than the measured ones.", "threshold_shift_of_all_cells_V": {"mean": -0.548, "standard_error": 0.073, "cells": 128, "mean_from_the_stack_with_no_layer": -0.284}, "r2SCAN": {"vacuum_step_hafnia_less_silica_eV": -1.683, "slab_gap_eV": 3.925, "highest_filled_state_shares": {"O": 0.91, "Si": 0.02, "Hf": 0.0, "Lu": 0.07, "Ba": 0.0}, "lowest_empty_state_shares": {"O": 0.4, "Si": 0.0, "Hf": 0.6, "Lu": 0.0, "Ba": 0.0}, "threshold_shift_V": 0.112, "largest_force_left_eV_per_angstrom": 0.077, "dopants": {"Ba": {"effective_coordination_number": 4.78, "oxygen_bond_angstrom": 2.677, "share_of_its_oxygens_on_Si": 0.45, "share_of_its_oxygens_on_Hf": 0.91}, "Lu": {"effective_coordination_number": 5.19, "oxygen_bond_angstrom": 2.205, "share_of_its_oxygens_on_Si": 0.78, "share_of_its_oxygens_on_Hf": 0.26}}, "Si_O_Si_bridges": 39, "oxygens_on_one_Si": 18, "O_O_bonds": 0}, "structure_from_the_learned_potentials": {"cell_angstrom": [10.5, 10.5, 29.0], "elements": "O Si Si O O Si Si O O Si O O O O O O Si Si O O O O O Si O O O O O Si O O Si Si Si O O O O O Si O Si O O Si O Si O O O O O O Si Si Si O Si O Si O O O O O Si Si Si O O O O O O O Hf O O Hf Hf O Hf O Hf O O Hf O O O Hf O O Hf O Hf O O Hf O O O O Hf O O O Hf Hf O O O Hf O Hf O Hf O O O Hf O Hf O Hf O O O Hf O O Hf O O Hf O Hf O O O Hf O O Lu O O O Lu O Ba O O Lu O O Lu O O Ba O Lu Lu", "tags": "0111011010010010000011001111000001011000110100110100011000110100110110001221211212112121121222211112112222122112222121112112211212111221221121221111111111111111111", "positions_angstrom": [[3.617, 1.126, 7.279], [1.322, 1.016, 10.766], [1.355, 4.789, 11.523], [8.019, 1.096, 10.156], [2.63, 7.328, 5.453], [2.394, 6.733, 13.7], [1.798, 0.676, 16.106], [6.095, 4.151, 5.69], [5.428, 8.004, 13.094], [1.507, 3.139, 6.076], [9.418, 0.23, 5.907], [1.382, 7.897, 9.634], [2.141, 4.634, 5.836], [0.182, 6.115, 5.899], [5.832, 2.989, 10.111], [10.441, 2.784, 5.743], [6.279, 2.517, 5.88], [1.749, 6.162, 6.229], [7.219, 9.412, 6.758], [8.988, 1.961, 7.83], [0.972, 10.01, 11.324], [2.795, 4.143, 11.424], [2.459, 2.173, 5.179], [8.832, 9.543, 6.859], [6.002, 6.739, 10.856], [4.282, 8.687, 10.791], [3.969, 10.346, 12.971], [9.767, 7.176, 10.987], [9.32, 8.074, 6.463], [2.61, 7.685, 8.548], [4.846, 8.746, 6.22], [6.202, 2.205, 7.479], [6.778, 5.261, 6.68], [4.901, 4.775, 13.959], [9.443, 6.507, 6.835], [0.111, 1.381, 9.77], [0.784, 1.066, 14.88], [1.699, 2.822, 7.67], [9.465, 6.393, 8.466], [7.808, 2.2, 5.428], [6.427, 6.871, 12.44], [2.826, 8.147, 12.955], [3.26, 8.761, 5.996], [1.982, 7.081, 15.189], [5.09, 1.649, 5.163], [9.194, 1.832, 6.205], [2.738, 1.564, 9.84], [4.225, 8.849, 12.415], [9.324, 9.931, 8.358], [0.879, 5.353, 10.085], [3.969, 6.852, 8.862], [2.619, 8.9, 7.474], [6.53, 4.688, 8.18], [7.947, 7.145, 12.824], [7.578, 0.796, 11.755], [3.077, 2.262, 8.306], [6.088, 8.315, 7.126], [6.265, 6.781, 6.635], [0.126, 6.74, 9.687], [1.605, 1.697, 12.225], [3.602, 1.123, 5.649], [6.667, 0.79, 18.183], [8.343, 5.433, 6.336], [1.749, 6.509, 7.836], [0.004, 8.858, 13.799], [7.476, 9.683, 11.789], [5.746, 3.326, 8.557], [9.199, 0.951, 9.072], [5.091, 7.603, 9.853], [5.972, 8.356, 8.758], [3.092, 10.142, 5.146], [4.138, 3.494, 8.407], [4.306, 9.561, 19.307], [0.337, 7.87, 21.831], [0.386, 9.621, 23.785], [6.731, 9.598, 20.204], [1.752, 9.619, 22.31], [3.31, 1.177, 15.666], [4.438, 6.094, 19.189], [7.001, 2.613, 22.329], [0.083, 8.242, 15.775], [5.59, 0.868, 21.84], [7.914, 9.547, 18.184], [8.888, 8.1, 19.19], [9.592, 4.364, 23.421], [1.144, 9.61, 20.041], [8.445, 9.617, 23.851], [0.568, 4.368, 19.697], [0.02, 4.068, 12.15], [8.112, 4.362, 22.042], [8.709, 4.129, 14.456], [7.001, 6.114, 22.329], [3.188, 9.618, 23.845], [8.446, 6.117, 23.851], [1.752, 2.618, 22.308], [1.541, 6.154, 20.202], [5.38, 7.905, 19.789], [1.02, 4.525, 17.758], [8.91, 1.168, 12.644], [7.004, 9.615, 22.324], [1.405, 1.145, 17.623], [6.512, 7.898, 18.108], [5.631, 2.613, 23.801], [5.585, 4.362, 21.842], [1.751, 6.12, 22.31], [2.867, 7.87, 22.026], [8.261, 5.685, 16.718], [8.115, 7.865, 22.037], [9.591, 7.866, 23.42], [8.091, 2.344, 18.624], [6.755, 6.116, 20.229], [5.586, 7.858, 21.842], [8.445, 2.612, 23.854], [9.593, 0.866, 23.42], [5.632, 6.111, 23.801], [0.327, 7.717, 19.612], [0.335, 4.368, 21.829], [5.345, 0.81, 19.704], [5.383, 4.814, 15.51], [9.587, 5.72, 19.404], [0.388, 2.619, 23.786], [10.201, 4.679, 16.234], [9.192, 0.517, 18.807], [4.334, 4.367, 23.423], [5.63, 9.615, 23.792], [5.418, 4.346, 19.717], [6.806, 2.554, 20.238], [2.869, 0.867, 22.024], [9.716, 2.8, 19.647], [4.334, 7.866, 23.423], [1.668, 2.62, 20.172], [6.463, 2.216, 15.608], [0.559, 1.015, 19.513], [2.865, 4.371, 22.027], [0.387, 6.117, 23.787], [7.911, 6.295, 18.536], [0.34, 0.873, 21.829], [4.335, 0.866, 23.421], [0.82, 7.725, 17.7], [4.447, 2.637, 19.205], [8.118, 0.865, 22.034], [7.258, 3.974, 15.893], [3.188, 2.618, 23.837], [3.188, 6.12, 23.842], [9.539, 5.797, 13.167], [10.063, 6.412, 15.123], [1.31, 6.066, 12.683], [8.893, 3.126, 16.947], [10.282, 2.514, 13.607], [0.91, 3.787, 15.058], [3.156, 3.509, 16.788], [4.51, 3.246, 13.541], [3.638, 5.736, 13.796], [1.687, 10.188, 13.398], [6.802, 4.231, 18.237], [1.793, 9.557, 15.88], [5.161, 1.354, 14.288], [6.185, 1.452, 12.336], [8.938, 9.091, 16.566], [3.347, 7.868, 17.114], [6.084, 5.376, 13.03], [9.418, 8.997, 11.974], [4.27, 2.642, 11.392]]}, "structure_after_r2SCAN": {"cell_angstrom": [10.5, 10.5, 29.0], "elements": "O Si Si O O Si Si O O Si O O O O O O Si Si O O O O O Si O O O O O Si O O Si Si Si O O O O O Si O Si O O Si O Si O O O O O O Si Si Si O Si O Si O O O O O Si Si Si O O O O O O O Hf O O Hf Hf O Hf O Hf O O Hf O O O Hf O O Hf O Hf O O Hf O O O O Hf O O O Hf Hf O O O Hf O Hf O Hf O O O Hf O Hf O Hf O O O Hf O O Hf O O Hf O Hf O O O Hf O O Lu O O O Lu O Ba O O Lu O O Lu O O Ba O Lu Lu", "tags": "0111011010010010000011001111000001011000110100110100011000110100110110001221211212112121121222211112112222122112222121112112211212111221221121221111111111111111111", "positions_angstrom": [[3.617, 1.126, 7.279], [1.371, 0.916, 10.665], [1.471, 4.616, 11.343], [8.057, 1.109, 10.127], [2.63, 7.328, 5.453], [2.547, 6.511, 13.523], [2.016, 0.429, 15.922], [6.095, 4.151, 5.69], [5.561, 7.853, 13.06], [1.507, 3.139, 6.076], [9.418, 0.23, 5.907], [1.405, 7.835, 9.654], [2.141, 4.634, 5.836], [0.182, 6.115, 5.899], [5.862, 2.934, 10.094], [10.441, 2.784, 5.743], [6.279, 2.517, 5.88], [1.749, 6.162, 6.229], [7.219, 9.412, 6.758], [8.988, 1.961, 7.83], [1.018, 9.908, 11.175], [2.904, 3.961, 11.256], [2.459, 2.173, 5.179], [8.832, 9.543, 6.859], [6.065, 6.651, 10.777], [4.363, 8.624, 10.781], [4.098, 10.194, 12.947], [9.879, 6.956, 10.976], [9.32, 8.074, 6.463], [2.61, 7.685, 8.548], [4.846, 8.746, 6.22], [6.202, 2.205, 7.479], [6.778, 5.261, 6.68], [5.096, 4.637, 13.805], [9.443, 6.507, 6.835], [0.154, 1.369, 9.725], [0.984, 0.881, 14.742], [1.699, 2.822, 7.67], [9.465, 6.393, 8.466], [7.808, 2.2, 5.428], [6.558, 6.753, 12.34], [2.953, 7.981, 12.881], [3.26, 8.761, 5.996], [2.148, 6.76, 15.034], [5.09, 1.649, 5.163], [9.194, 1.832, 6.205], [2.774, 1.459, 9.77], [4.356, 8.704, 12.396], [9.324, 9.931, 8.358], [0.989, 5.223, 9.923], [3.969, 6.852, 8.862], [2.619, 8.9, 7.474], [6.53, 4.688, 8.18], [8.066, 7.069, 12.727], [7.672, 0.645, 11.673], [3.077, 2.262, 8.306], [6.088, 8.315, 7.126], [6.265, 6.781, 6.635], [0.206, 6.619, 9.625], [1.722, 1.545, 12.133], [3.602, 1.123, 5.649], [6.894, 0.492, 17.897], [8.343, 5.433, 6.336], [1.749, 6.509, 7.836], [0.16, 8.681, 13.63], [7.526, 9.539, 11.591], [5.746, 3.326, 8.557], [9.23, 0.947, 9.053], [5.129, 7.547, 9.824], [5.972, 8.356, 8.758], [3.092, 10.142, 5.146], [4.138, 3.494, 8.407], [4.547, 9.281, 19.021], [0.558, 7.575, 21.552], [0.607, 9.326, 23.507], [6.957, 9.312, 19.939], [1.973, 9.324, 22.032], [3.527, 0.965, 15.547], [4.684, 5.804, 18.897], [7.222, 2.318, 22.05], [0.283, 8.006, 15.55], [5.81, 0.572, 21.562], [8.145, 9.274, 17.93], [9.133, 7.839, 18.938], [9.814, 4.068, 23.142], [1.384, 9.318, 19.799], [8.666, 9.322, 23.572], [0.798, 4.081, 19.421], [0.146, 3.875, 11.95], [8.333, 4.067, 21.764], [8.886, 3.924, 14.231], [7.222, 5.818, 22.05], [3.408, 9.322, 23.566], [8.668, 5.822, 23.572], [1.973, 2.323, 22.029], [1.789, 5.857, 19.932], [5.606, 7.626, 19.512], [1.254, 4.282, 17.497], [9.035, 0.904, 12.563], [7.225, 9.32, 22.046], [1.62, 0.85, 17.439], [6.753, 7.621, 17.847], [5.852, 2.318, 23.523], [5.806, 4.067, 21.564], [1.972, 5.824, 22.032], [3.088, 7.575, 21.748], [8.502, 5.483, 16.494], [8.336, 7.57, 21.759], [9.812, 7.57, 23.142], [8.326, 2.065, 18.318], [6.979, 5.829, 19.97], [5.808, 7.563, 21.563], [8.666, 2.317, 23.576], [9.814, 0.571, 23.141], [5.852, 5.816, 23.523], [0.564, 7.424, 19.351], [0.556, 4.073, 21.55], [5.582, 0.536, 19.414], [5.578, 4.722, 15.352], [9.834, 5.463, 19.169], [0.609, 2.324, 23.508], [10.427, 4.48, 15.988], [9.419, 0.247, 18.532], [4.555, 4.072, 23.144], [5.851, 9.32, 23.513], [5.654, 4.063, 19.434], [7.046, 2.255, 19.949], [3.09, 0.572, 21.746], [9.932, 2.527, 19.363], [4.555, 7.571, 23.144], [1.885, 2.336, 19.909], [6.616, 2.074, 15.539], [0.761, 0.725, 19.282], [3.086, 4.076, 21.748], [0.608, 5.822, 23.508], [8.158, 6.048, 18.315], [0.561, 0.578, 21.55], [4.556, 0.57, 23.143], [1.051, 7.471, 17.453], [4.69, 2.363, 18.924], [8.339, 0.57, 21.756], [7.46, 3.822, 15.696], [3.409, 2.323, 23.559], [3.409, 5.825, 23.563], [9.646, 5.624, 12.932], [10.226, 6.213, 14.873], [1.462, 5.879, 12.497], [9.136, 2.921, 16.682], [10.443, 2.328, 13.441], [1.124, 3.611, 14.797], [3.374, 3.334, 16.506], [4.666, 3.097, 13.477], [3.842, 5.579, 13.532], [1.808, 10.011, 13.224], [7.054, 3.971, 17.97], [2.023, 9.318, 15.632], [5.341, 1.18, 14.215], [6.307, 1.304, 12.283], [9.13, 8.842, 16.305], [3.589, 7.612, 16.854], [6.296, 5.219, 12.884], [9.47, 8.844, 11.871], [4.333, 2.434, 11.352]]}, "run_times": ["melt and quench of 2 cells with the learned potential PET-MAD, 64 runs (163 atoms): 1,997 to 6,034 s each on 4 vCPUs (AMD EPYC, Intel Xeon).", "r²SCAN relaxation, 128 runs (163 atoms): 150 to 2,032 s each on 16 vCPUs (AMD EPYC, Intel Xeon).", "HSE06 single point, 4 runs (163 atoms): 460 to 1,134 s each on 16 vCPUs (AMD EPYC, Intel Xeon)."]}